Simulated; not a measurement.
{"formula": "ZnMoO4", "space_group": "C2/c", "property": "Seebeck coefficient against doping and temperature", "of": {"carriers": "electrons"}, "method": {"name": "Boltzmann equation at a constant relaxation time, on r²SCAN's bands with spin–orbit coupling and without rVV10", "program": "The DFT code and BoltzTraP2 26.3.1", "known_error": "In our only tests with gaps over 1 eV in r²SCAN, on three oxides and TiCoSb, whose gaps reach 2.2 eV, it fell short of all 14 measured coefficients, typically by a third."}, "notes": ["BoltzTraP2 interpolated the bands from 279 k-points that symmetry leaves distinct, and misses further points near the edges by about 2 meV.", "Each mass is that of one parabolic band with as many electrons and the same conductivity or Seebeck coefficient.", "The values without an axis are for grains of all orientations side by side. In so low a symmetry the axes are the conductivity's principal ones, which are found anew at each doping and temperature.", "While one sign of carrier conducts, the coefficient depends on how the relaxation time changes with energy, and not on its length. The second set of values has scattering in proportion to the density of states, which in doped crystals missed measurements by more, nearly always falling short, and sometimes had the wrong sign.", "Doping only moves the Fermi level in the static crystal's bands, which is crude at 10²¹ per cm³. Phonon drag and polarons are left out, and whether the crystal can be so doped or so heated isn't calculated.", "The remaining notes are on the crystal's structure and ground state.", "The gap in r²SCAN+rVV10 is typically 20 to 30% too narrow, by our tests."], "caution": "Some of these results are doubtful; see the notes after them.", "structure": {"cell": {"a": 6.372, "b": 12.316, "c": 4.742, "beta": 131.13}, "sites": [["Zn", "4e", 0, 0.1084, 0.25], ["Mo", "4e", 0, 0.5959, 0.25], ["O", "8f", 0.2309, 0.4558, 0.2437], ["O", "8f", 0.2248, 0.3205, 0.7548]], "relaxed_in": "r²SCAN+rVV10", "starting_structure": "a calculated one from the Alexandria database"}, "values": {"net_doping_per_cm3": [1e+18, 1e+19, 1e+20, 1e+21], "seebeck_coefficient_microvolt_per_K": {"300 K": [-671, -473, -277, -101], "600 K": [-747, -549, -351, -160], "900 K": [-787, -589, -391, -196]}, "seebeck_coefficient_with_scattering_by_density_of_states_microvolt_per_K": {"300 K": [-635, -437, -243, -74], "600 K": [-708, -510, -312, -123], "900 K": [-747, -548, -350, -156]}, "seebeck_coefficient_by_axis_microvolt_per_K": {"best conducting": {"300 K": [-671, -473, -277, -104], "600 K": [-750, -551, -354, -162], "900 K": [-786, -588, -389, -192]}, "second": {"300 K": [-661, -463, -266, -88], "600 K": [-725, -526, -328, -133], "900 K": [-760, -561, -363, -166]}, "third": {"300 K": [-692, -494, -296, -115], "600 K": [-775, -577, -379, -189], "900 K": [-823, -625, -427, -233]}}, "conductivity_over_relaxation_time_1e18_per_ohm_m_s": {"300 K": [0.0084, 0.084, 0.84, 8.6], "600 K": [0.0082, 0.082, 0.82, 8.0], "900 K": [0.0075, 0.075, 0.75, 7.1]}, "conductivity_over_relaxation_time_by_axis_1e18_per_ohm_m_s": {"best conducting": {"300 K": [0.012, 0.12, 1.2, 13], "600 K": [0.012, 0.12, 1.2, 12], "900 K": [0.011, 0.11, 1.1, 11]}, "second": {"300 K": [0.0089, 0.088, 0.88, 8.2], "600 K": [0.0077, 0.077, 0.76, 6.8], "900 K": [0.0062, 0.062, 0.61, 5.5]}, "third": {"300 K": [0.0042, 0.042, 0.43, 5.0], "600 K": [0.005, 0.05, 0.5, 5.3], "900 K": [0.0053, 0.053, 0.53, 5.4]}}, "fermi_level_above_the_conduction_band_bottom_eV": {"300 K": [-0.14, -0.08, -0.02, 0.08], "600 K": [-0.33, -0.21, -0.09, 0.06], "900 K": [-0.54, -0.36, -0.18, 0.02]}, "conductivity_mass_in_electron_masses": {"300 K": [3.4, 3.4, 3.4, 3.3], "600 K": [3.4, 3.4, 3.4, 3.5], "900 K": [3.8, 3.8, 3.8, 3.9]}, "seebeck_mass_in_electron_masses": {"300 K": [4.0, 4.0, 3.9, 3.6], "600 K": [3.6, 3.6, 3.5, 3.3], "900 K": [3.2, 3.2, 3.2, 3.1]}, "highest_power_factor_over_relaxation_time_1e10_W_per_m_K2_s": {"300 K": 9.4, "600 K": 20, "900 K": 27}, "doping_at_that_power_factor_per_cm3": {"300 K": 5e+20, "600 K": 1e+21, "900 K": 1e+21}, "seebeck_coefficient_at_that_power_factor_microvolt_per_K": {"300 K": -145, "600 K": -163, "900 K": -196}, "gap_of_these_bands_eV": 2.97}, "ground_state": {"method": "r²SCAN+rVV10", "program": "dft", "energy_above_hull_meV_per_atom": 49, "magnetic_order": "none"}, "notes_on_the_results": {"notes": ["The bands have a gap of 2.97 eV, against a gap of 2.97 eV without spin–orbit coupling.", "Within 0.3 eV of their bottom, the conduction bands have minima at Γ (one valley).", "The highest power factor is sought among the dopings of 10¹⁷ to 10²¹ per cm³ that give the coefficient the carriers' own sign, and leave the Fermi level within 0.5 eV of the gap. At 900 K it is still rising at one of those limits.", "The remaining notes are on the crystal's structure and ground state.", "The crystal lies 49 meV per atom above another structure of this formula, one from the Materials Project in space group P2/c.", "Another structure of this formula, a measured one (COD 1528282) in space group P-1, lies 12 meV per atom below the crystal."]}, "run_times": {"this_property": ["r²SCAN single point, 2 runs (12 atoms): 7 s (75 k-points) and 13 s (252 k-points) on 4 vCPUs (AMD EPYC).", "r²SCAN single point with band energies (12 atoms, 75 k-points, bands at 142 k-points): 6 s on 16 vCPUs (AMD EPYC).", "r²SCAN single point with band energies, 2 runs (12 atoms, 75 k-points): 7 s (bands at 15 k-points) and 8 s (bands at 20 k-points) on 4 vCPUs (AMD EPYC).", "r²SCAN+SOC single point with band energies, 2 runs (12 atoms, 75 k-points): 23 s (bands at 86 k-points) and 42 s (bands at 233 k-points) on 16 vCPUs (Intel Xeon).", "BoltzTraP2, band interpolation and Boltzmann transport (12 atoms, 14 bands, 279 irreducible k-points): 7 s on 4 vCPUs (AMD EPYC).", "BoltzTraP2, band interpolation and search for valleys (12 atoms, 14 bands, 279 irreducible k-points): 3 s on 4 vCPUs (AMD EPYC).", "Together these used 22 vCPU-minutes."]}}